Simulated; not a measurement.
{"formula": "CuC4ONH7Cl", "space_group": "C2/m", "property": "surface energy and band edges", "of": {"face": "(1 0 0)", "termination": "O (out of CuC2ONH2), with H (out of 3 H) at 0.82 Å, C at 1.14 Å, CH2 at 1.57 Å, 2 H (out of 3 H) at 2.15 Å, CuC2NH2 (out of CuC2ONH2) at 3.00 Å and 2 Cl at 3.67 Å beneath it as cut"}, "method": {"name": "r²SCAN+rVV10 on a slab, with HSE06 for the band edges that are marked so", "program": "dft", "known_error": "In our tests on ten faces, ionisation energies were on average 0.4 eV off in HSE06 and 0.8 in r²SCAN, and up to 1.1 and 1.7 too low (MgO), and seven faces' affinities 0.3 and 0.4 eV off on average, and up to 0.9 and 1.2; the surface energy is untested."}, "notes": ["Layers, chains or molecules can stay where the learned potential left them, with forces under the limit, so the outer atoms' moves are unsure.", "The cut isn't flat, but goes round some atoms.", "The cut breaks no bond between nearest neighbours.", "The slab is bare and stoichiometric. A learned potential (PET-OMat) chose its cut and starting positions, from which r²SCAN+rVV10 relaxed it, with its middle held. A reconstruction may have been missed.", "The remaining notes are on the crystal's structure and ground state.", "r²SCAN binds monovalent Cu in halides too weakly against divalent Cu and the metal, by 0.3 to 0.5 eV for each Cu atom in our tests against measurement. So it makes the real CuCl, CuBr and CuI unstable, and halides with less Cu too stable.", "r²SCAN+rVV10 puts Cu's and Ag's filled d levels too high, so such a compound's gap is typically 0.6 to 1.1 eV too narrow, and can close."], "structure": {"cell": {"a": 11.494, "b": 8.53, "c": 8.085, "beta": 130.55}, "sites": [["N", "4i", 0.0831, 0, 0.7338], ["H", "4i", 0.3261, 0, 0.9474], ["H", "8j", 0.0718, 0.2435, 0.6993], ["H", "8j", 0.1738, 0.1485, 0.6328], ["H", "8j", 0.2432, 0.104, 0.0403], ["Cu", "4i", 0.0883, 0, 0.2454], ["C", "4i", 0.2342, 0, 0.9545], ["C", "4i", 0.2898, 0, 0.4607], ["C", "8j", 0.0719, 0.1414, 0.6182], ["O", "4i", 0.4201, 0, 0.5943], ["Cl", "4g", 0, 0.2106, 0]], "relaxed_in": "r²SCAN+rVV10", "starting_structure": "a measured one from the Crystallography Open Database", "slab": {"atoms": 150, "thickness_A": 21.8, "surface_cell": {"a": 8.08, "b": 8.53, "gamma": 90.0}}}, "values": {"surface_energy_J_per_m2": 0.14, "ionisation_energy_eV": 5.39, "electron_affinity_eV": 2.48, "ionisation_energy_hse06_eV": 6.11, "electron_affinity_hse06_eV": 1.96, "gap_at_face_eV": 2.91, "tensile_surface_stress_averaged_over_directions_N_per_m": 0.1, "outer_atoms_move_out_from_slab_middle_A": {"O": 0.0}}, "ground_state": {"method": "r²SCAN+rVV10", "program": "dft", "energy_above_hull_meV_per_atom": 221, "magnetic_order": "none"}, "notes_on_the_results": {"notes": ["The remaining notes are on the crystal's structure and ground state.", "Its volume ends 5% smaller than in the measured structure from which it began. The calculation leaves out thermal and zero-point expansion."]}, "run_times": {"this_property": ["The learned potential PET-OMat, first guess at the structure, which DFT may not use (30 atoms): 12 s on 4 vCPUs (AMD EPYC).", "The learned potential PET-OMat, screening and relaxations of candidate slabs, 3 runs (at most 128 atoms): from 4.0 min (1 face) to 21 min (12 faces) on 16 vCPUs, summing to 30 min.", "r²SCAN+rVV10 relaxation in a fixed cell, 6 runs (cell with vacuum): from 23 s (90 atoms, 4 k-points, 5 steps) to 32 s (90 atoms, 4 k-points, 7 steps) on 16 vCPUs (AMD EPYC), summing to 2.9 min.", "r²SCAN+rVV10 single point, 11 runs: from 6 s (30 atoms, 54 k-points) to 33 s (150 atoms, 9 k-points, cell with vacuum) on 16 vCPUs (AMD EPYC), summing to 3.0 min.", "r²SCAN+rVV10 single point (30 atoms, 36 k-points): 15 s on 4 vCPUs (AMD EPYC).", "r²SCAN+rVV10 single point with band energies, 3 runs (9 k-points, cell with vacuum): from 36 s (90 atoms, bands at 20 k-points) to 80 s (150 atoms, bands at 16 k-points) on 16 vCPUs (AMD EPYC), summing to 3.0 min.", "r²SCAN+rVV10 single point with band energies, 2 runs (30 atoms, bands at 1 k-point): 13 s (3×3×3 k-mesh) and 15 s (32 k-points) on 4 vCPUs (AMD EPYC).", "HSE06 single point with band energies (30 atoms, 32 k-points, bands at 1 k-point): 30 s on 16 vCPUs (AMD EPYC).", "HSE06 single point, 3 runs (4 k-points, cell with vacuum): from 35 s (60 atoms) to 89 s (90 atoms) on 16 vCPUs (AMD EPYC), summing to 3.2 min.", "Together these used 11 vCPU-hours.", "These runs were for 3 cuts of its faces together."]}}